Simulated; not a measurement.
{"material": "amorphous Ge₁₉Se₅₅Te₂₆", "family": "infrared chalcogenide glasses", "design": {"base": "Se", "second": "Ge", "second_percent": 19, "third": "Te", "third_percent": 26, "fourth": null, "fourth_percent": 0}, "nominal_atomic_percent": {"Ge": 19.0, "Se": 55.0, "Te": 26.0}, "method": "One cell of this glass, which learned potentials quenched from the melt and DFT then relaxed. One cell's values scatter about the glass's. The melts were cooled under a load, which was chosen to bring six trial glasses near their measured densities. So fast a quench leaves more disorder than a real glass has, and the composition may really crystallise or unmix. VASP then calculated the cells in r²SCAN+rVV10 at one k-point, without spin. A cell counts as relaxed if no force is over 0.15 eV/Å. A learned potential proposes how the ions follow a strain or a field, and directions in which it slides are pinned. That can leave one cell's modulus a fifth too high. The moduli are Voigt's averages, an upper bound. Neighbours are counted within 0.4 Å of the sum of their covalent radii but not across four-membered rings, and their means are over the atoms. The mean bond length averages each kind of bond's median. The formation energy is from the elements' crystals and molecules, whose runs had their own cutoff and k-meshes, with no correction. The electrons' responses are plain r²SCAN's. The spectrum is of independent electrons on a finer mesh, with the empty bands raised by HSE06's shift. Tauc's line is fitted where α is 100,000 to 400,000 per cm. The index is at 1550 nm, from that spectrum alone. The index leaves out the defects' absorption, below the Tauc gap or under 0.25 eV in r²SCAN. A nearly gapless cell's index can be a fifth from the others'.", "check_against_measurements": {"summary": "Against measurements on chalcogenide films and glasses, this method's mean error, and its root-mean-square error in a change, were: density 3% low and 4% (32 cases, and 1 with no value); Young's modulus 14% low and 20% (32 cases); index 7% high and 11% (18 cases); dielectric constant κ 4% high and 24% (8 cases, and 2 with no value); Tauc gap 22% low and 29% (27 cases). Over amorphous materials of all sorts, they were 1% high and 2% for 50 bond lengths, and 1% high and 13% for 53 coordination numbers. Between like materials the Tauc gap did no better than predicting no change. There were too few cases to judge dielectric constant κ. No formation energy or thermal conductivity was compared.", "properties": {"density": {"bar": "met", "least_change_taken_as_resolved": "10%"}, "Young's modulus": {"bar": "missed, with an error in a change of 20%, against a bar of 13% and 44% for predicting no change", "least_change_taken_as_resolved": "22%"}, "refractive index": {"bar": "missed, with an error in a change of 11%, against a bar of 3.5% and 22% for predicting no change", "least_change_taken_as_resolved": "13%"}, "mean bond length": {"bar": "missed, with an error in a change of 2.7% among films, against a bar of 2% and 22% for predicting no change", "least_change_taken_as_resolved": "4%"}, "mean coordination number": {"bar": "missed, with an error in a change of 13% (15% among films), against a bar of 10% and 69% for predicting no change", "least_change_taken_as_resolved": "17%"}}, "failed": {"Tauc gap, between like materials": "an error in a change of 29%, against a bar of 9% and 24% for predicting no change"}}, "atoms_in_the_cell": {"Ge": 19, "Se": 55, "Te": 26}, "density_g_per_cm3": 4.713, "youngs_modulus_gpa": 19.648, "mean_coordination": 2.4, "mean_bond_length_angstrom": 2.477, "formation_energy_ev_per_atom": -0.08, "bulk_modulus_gpa": 13.936, "shear_modulus_gpa": 7.766, "failures": [], "structure_from_the_learned_potential": {"cubic_cell_side_angstrom": 14.775, "positions_angstrom": {"Ge": [[13.152, 9.061, 1.0], [2.942, 9.401, 5.406], [4.954, 7.083, 7.106], [6.775, 4.229, 8.958], [1.181, 2.635, 5.856], [2.166, 11.814, 9.587], [10.797, 10.721, 13.822], [9.859, 10.515, 8.44], [3.309, 3.443, 13.732], [8.299, 7.217, 8.627], [5.941, 8.097, 3.849], [14.33, 4.536, 7.537], [5.419, 14.054, 2.285], [8.196, 11.973, 12.511], [11.639, 12.881, 7.733], [3.415, 1.262, 4.27], [14.628, 8.873, 3.741], [14.713, 11.034, 6.706], [5.686, 10.986, 0.222]], "Se": [[2.945, 8.288, 7.522], [5.714, 1.942, 11.804], [14.441, 2.155, 7.58], [0.79, 5.681, 9.212], [14.365, 10.709, 2.233], [7.728, 7.018, 10.956], [2.19, 11.456, 11.954], [3.415, 2.145, 6.467], [6.92, 1.908, 8.775], [10.812, 9.358, 0.986], [5.109, 10.132, 4.763], [8.254, 13.064, 10.41], [6.754, 8.596, 7.498], [3.284, 5.831, 13.968], [12.906, 3.682, 10.682], [13.509, 9.166, 5.819], [9.731, 12.825, 14.127], [10.716, 0.259, 4.93], [13.955, 8.841, 13.543], [8.109, 1.162, 11.984], [4.018, 14.464, 0.37], [5.879, 12.119, 12.928], [13.048, 1.438, 1.232], [1.071, 1.391, 3.843], [10.843, 0.299, 8.214], [1.831, 11.498, 5.364], [11.656, 11.479, 9.646], [4.66, 8.364, 11.333], [1.805, 2.528, 0.563], [8.293, 8.293, 3.752], [9.148, 9.778, 12.356], [2.025, 7.957, 3.77], [5.507, 2.544, 14.141], [0.797, 4.961, 5.562], [4.284, 11.313, 8.578], [10.42, 8.204, 8.371], [12.0, 5.052, 7.638], [7.226, 4.7, 11.276], [2.949, 2.979, 11.492], [8.444, 5.115, 7.567], [13.707, 13.189, 6.598], [1.919, 14.096, 9.237], [13.443, 7.22, 2.476], [7.653, 11.065, 9.267], [6.803, 12.168, 2.002], [10.208, 11.58, 6.338], [3.41, 10.485, 0.738], [5.115, 7.624, 1.661], [10.92, 6.189, 12.536], [6.879, 1.136, 2.853], [4.598, 5.14, 8.452], [5.129, 6.156, 4.935], [12.284, 5.451, 14.311], [0.45, 10.295, 8.891], [4.149, 13.786, 4.251]], "Te": [[14.137, 14.372, 10.286], [0.102, 5.719, 13.67], [8.639, 1.093, 14.455], [8.825, 5.872, 3.167], [12.538, 13.762, 1.635], [10.041, 13.816, 2.764], [4.818, 13.821, 8.427], [0.652, 4.647, 1.456], [3.796, 5.887, 11.388], [9.509, 3.564, 0.421], [7.236, 5.11, 0.943], [2.225, 12.765, 0.923], [11.384, 0.664, 10.717], [12.134, 3.762, 3.79], [10.391, 3.967, 11.281], [4.983, 2.839, 2.796], [2.226, 8.918, 11.89], [13.578, 6.225, 10.735], [13.204, 11.269, 13.061], [0.244, 0.303, 12.809], [11.719, 6.005, 5.299], [6.863, 8.662, 0.091], [6.889, 1.325, 6.16], [7.229, 13.488, 6.936], [13.009, 2.074, 13.484], [9.788, 2.607, 4.837]]}}, "structure_relaxed_by_dft": {"cubic_cell_side_angstrom": 14.714, "positions_angstrom": {"Ge": [[13.133, 9.053, 1.059], [3.003, 9.35, 5.376], [4.916, 6.941, 7.053], [6.614, 4.067, 9.001], [1.271, 2.801, 5.837], [2.264, 11.845, 9.55], [10.787, 10.725, 13.768], [9.812, 10.321, 8.424], [3.207, 3.495, 13.568], [8.277, 6.994, 8.653], [6.003, 8.067, 3.847], [14.26, 4.645, 7.578], [5.382, 14.081, 2.214], [8.232, 11.993, 12.385], [11.579, 12.755, 7.743], [3.205, 1.212, 4.03], [14.617, 8.8, 3.806], [14.703, 10.909, 6.789], [5.775, 11.0, 0.173]], "Se": [[2.922, 8.16, 7.447], [5.756, 1.902, 11.676], [0.102, 2.331, 7.828], [0.59, 6.077, 9.152], [14.32, 10.68, 2.361], [7.8, 6.846, 10.975], [2.342, 11.586, 11.931], [3.592, 2.319, 6.101], [6.533, 1.742, 8.864], [10.786, 9.381, 1.001], [5.184, 10.094, 4.8], [8.196, 12.967, 10.21], [6.733, 8.401, 7.531], [3.301, 5.874, 13.856], [12.884, 3.731, 10.578], [13.61, 8.949, 5.961], [9.799, 12.881, 13.968], [10.526, 0.105, 5.011], [14.006, 8.872, 13.554], [8.037, 1.061, 12.098], [4.05, 14.408, 0.196], [5.911, 12.126, 12.806], [12.959, 1.365, 1.145], [0.846, 1.441, 3.907], [10.86, 0.263, 8.194], [1.838, 11.419, 5.404], [11.578, 11.335, 9.652], [4.821, 8.385, 11.558], [1.779, 2.6, 0.576], [8.363, 8.227, 3.762], [9.115, 9.753, 12.325], [2.11, 7.962, 3.67], [5.361, 2.508, 14.054], [0.708, 5.089, 5.547], [4.267, 11.227, 8.393], [10.391, 8.012, 8.326], [11.879, 4.748, 7.543], [6.941, 4.569, 11.309], [2.671, 3.217, 11.331], [8.34, 4.874, 7.613], [13.663, 13.043, 6.623], [1.994, 14.14, 9.245], [13.355, 7.194, 2.553], [7.607, 10.904, 9.234], [6.847, 12.24, 1.945], [10.177, 11.416, 6.329], [3.539, 10.44, 0.845], [5.19, 7.688, 1.621], [10.864, 6.115, 12.659], [6.637, 1.358, 2.972], [4.465, 5.007, 8.351], [5.145, 6.092, 4.851], [12.228, 5.454, 14.477], [0.503, 10.322, 9.023], [3.958, 13.685, 4.055]], "Te": [[14.126, 14.323, 10.185], [0.031, 5.73, 13.681], [8.441, 1.078, 14.6], [8.813, 5.801, 3.156], [12.504, 13.663, 1.75], [9.984, 13.667, 2.779], [4.71, 13.674, 7.793], [0.617, 4.722, 1.515], [3.589, 5.968, 11.257], [9.388, 3.571, 0.42], [7.168, 5.216, 0.914], [2.273, 12.677, 0.667], [11.375, 0.638, 10.747], [12.116, 3.617, 3.695], [10.432, 3.865, 11.383], [4.595, 2.764, 2.326], [2.455, 9.044, 12.127], [13.288, 6.316, 10.763], [13.21, 11.285, 13.066], [0.419, 0.439, 12.62], [11.628, 5.838, 5.271], [7.004, 8.688, 0.075], [6.802, 1.407, 6.145], [7.313, 13.485, 6.655], [12.904, 1.951, 13.331], [9.764, 2.503, 4.763]]}}, "run_times": ["melt and quench on a learned NEP in LAMMPS, and an anneal on PET-MAD-S 1.6, 6 runs (100 atoms): 898 to 1,143 s each on 4 vCPUs (AMD EPYC).", "r²SCAN+rVV10 relaxation in VASP, 6 runs (100 atoms): 620 to 1,621 s each on 16 vCPUs (AMD EPYC, Intel Xeon).", "r²SCAN response to a field in VASP, 2 runs (100 atoms): 2,414 to 3,370 s each on 16 vCPUs (AMD EPYC, Intel Xeon).", "r²SCAN+rVV10 force constants in VASP, 2 runs (100 atoms): 547 to 558 s each on 16 vCPUs (AMD EPYC, Intel Xeon).", "r²SCAN+rVV10 elastic constants in VASP, 5 runs (100 atoms): 773 to 1,273 s each on 16 vCPUs (AMD EPYC, Intel Xeon).", "HSE06 levels in VASP, 4 runs (100 atoms): 212 to 335 s each on 16 vCPUs (AMD EPYC, Intel Xeon).", "r²SCAN optical spectrum in VASP, 4 runs (100 atoms): 642 to 953 s each on 16 vCPUs (AMD EPYC).", "r²SCAN+rVV10 elastic constants in VASP, with no result: 1,542 s on 16 vCPUs (AMD EPYC).", "r²SCAN response to a field in VASP, with no result, 2 runs: 151 to 3,711 s each on 16 vCPUs (AMD EPYC, Intel Xeon)."]}